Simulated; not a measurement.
{"material": "amorphous Ga₂₇Se₄₆Te₂₇", "family": "infrared chalcogenide glasses", "design": {"base": "Se", "second": "Te", "second_percent": 27, "third": "Ga", "third_percent": 27, "fourth": null, "fourth_percent": 0}, "nominal_atomic_percent": {"Ga": 27.0, "Se": 46.0, "Te": 27.0}, "method": "One cell of this glass, which learned potentials quenched from the melt and DFT then relaxed. One cell's values scatter about the glass's. The melts were cooled under a load, which was chosen to bring six trial glasses near their measured densities. So fast a quench leaves more disorder than a real glass has, and the composition may really crystallise or unmix. VASP then calculated the cells in r²SCAN+rVV10 at one k-point, without spin. A cell counts as relaxed if no force is over 0.15 eV/Å. A learned potential proposes how the ions follow a strain or a field, and directions in which it slides are pinned. That can leave one cell's modulus a fifth too high. The moduli are Voigt's averages, an upper bound. Neighbours are counted within 0.4 Å of the sum of their covalent radii but not across four-membered rings, and their means are over the atoms. The mean bond length averages each kind of bond's median. The formation energy is from the elements' crystals and molecules, whose runs had their own cutoff and k-meshes, with no correction. The electrons' responses are plain r²SCAN's. The spectrum is of independent electrons on a finer mesh, with the empty bands raised by HSE06's shift. Tauc's line is fitted where α is 100,000 to 400,000 per cm. The index is at 1550 nm, from that spectrum alone. The index leaves out the defects' absorption, below the Tauc gap or under 0.25 eV in r²SCAN. A nearly gapless cell's index can be a fifth from the others'.", "check_against_measurements": {"summary": "Against measurements on chalcogenide films and glasses, this method's mean error, and its root-mean-square error in a change, were: density 3% low and 4% (32 cases, and 1 with no value); Young's modulus 14% low and 20% (32 cases); index 7% high and 11% (18 cases); dielectric constant κ 4% high and 24% (8 cases, and 2 with no value); Tauc gap 22% low and 29% (27 cases). Over amorphous materials of all sorts, they were 1% high and 2% for 50 bond lengths, and 1% high and 13% for 53 coordination numbers. Between like materials the Tauc gap did no better than predicting no change. There were too few cases to judge dielectric constant κ. No formation energy or thermal conductivity was compared.", "properties": {"density": {"bar": "met", "least_change_taken_as_resolved": "10%"}, "Young's modulus": {"bar": "missed, with an error in a change of 20%, against a bar of 13% and 44% for predicting no change", "least_change_taken_as_resolved": "22%"}, "refractive index": {"bar": "missed, with an error in a change of 11%, against a bar of 3.5% and 22% for predicting no change", "least_change_taken_as_resolved": "13%"}, "mean bond length": {"bar": "missed, with an error in a change of 2.7% among films, against a bar of 2% and 22% for predicting no change", "least_change_taken_as_resolved": "4%"}, "mean coordination number": {"bar": "missed, with an error in a change of 13% (15% among films), against a bar of 10% and 69% for predicting no change", "least_change_taken_as_resolved": "17%"}}, "failed": {"Tauc gap, between like materials": "an error in a change of 29%, against a bar of 9% and 24% for predicting no change"}}, "atoms_in_the_cell": {"Ga": 26, "Se": 45, "Te": 26}, "density_g_per_cm3": 4.895, "youngs_modulus_gpa": 25.724, "mean_coordination": 2.825, "mean_bond_length_angstrom": 2.514, "formation_energy_ev_per_atom": -0.344, "bulk_modulus_gpa": 17.564, "shear_modulus_gpa": 10.241, "failures": [], "structure_from_the_learned_potential": {"cubic_cell_side_angstrom": 14.295, "positions_angstrom": {"Ga": [[12.192, 1.944, 6.581], [0.537, 10.521, 13.36], [1.09, 10.026, 3.091], [10.841, 4.814, 11.685], [9.014, 12.305, 4.123], [6.715, 6.094, 3.149], [6.974, 0.489, 10.368], [10.423, 13.872, 9.168], [12.823, 13.474, 12.423], [3.784, 8.109, 4.142], [0.529, 6.741, 5.501], [4.55, 3.764, 0.648], [12.876, 4.335, 8.579], [3.945, 2.385, 11.704], [12.809, 8.677, 8.284], [12.048, 11.597, 1.468], [1.871, 10.034, 6.804], [10.38, 2.929, 3.807], [0.774, 11.515, 10.278], [5.944, 0.169, 13.84], [7.591, 3.35, 12.605], [13.655, 0.389, 8.87], [12.326, 10.655, 5.02], [9.405, 12.11, 12.362], [13.134, 4.25, 3.88], [6.955, 13.75, 7.359]], "Se": [[0.794, 9.461, 8.903], [7.147, 3.894, 3.906], [5.989, 7.602, 4.856], [13.001, 6.598, 7.077], [9.815, 11.765, 10.056], [5.381, 13.472, 9.185], [7.951, 14.123, 12.458], [11.628, 8.687, 3.567], [5.304, 6.058, 1.199], [10.102, 6.255, 13.462], [13.092, 11.183, 11.705], [11.473, 9.257, 1.307], [0.504, 0.282, 13.167], [3.33, 4.282, 12.994], [6.616, 2.463, 0.389], [2.436, 2.802, 9.904], [8.72, 7.071, 2.19], [0.289, 7.71, 3.2], [11.059, 13.126, 14.079], [0.391, 8.168, 13.672], [3.9, 0.221, 12.721], [1.326, 13.429, 9.039], [2.405, 11.318, 12.068], [8.219, 10.595, 2.636], [12.655, 1.853, 4.184], [11.696, 8.314, 10.356], [11.954, 13.871, 7.238], [0.26, 11.596, 1.329], [6.217, 12.782, 1.253], [10.786, 3.463, 7.835], [9.766, 2.688, 11.96], [11.387, 10.186, 7.084], [8.835, 10.127, 13.478], [2.569, 7.753, 6.283], [6.175, 2.777, 10.718], [0.893, 4.485, 5.034], [8.533, 0.996, 8.576], [12.047, 0.717, 10.688], [13.476, 4.95, 1.548], [9.149, 1.376, 5.203], [10.984, 5.108, 4.441], [11.515, 12.541, 3.696], [3.436, 10.295, 3.237], [0.001, 2.471, 7.707], [0.416, 11.198, 5.14]], "Te": [[3.379, 13.781, 4.871], [3.843, 2.081, 7.887], [13.322, 4.886, 11.045], [5.989, 7.613, 8.545], [7.077, 4.211, 6.428], [3.556, 8.761, 11.317], [8.074, 0.244, 3.153], [8.879, 5.534, 9.885], [12.444, 3.055, 0.276], [8.335, 11.717, 6.544], [9.967, 2.199, 1.349], [9.324, 8.197, 9.399], [3.182, 3.032, 2.746], [4.813, 6.226, 10.676], [4.291, 11.02, 6.58], [5.7, 0.869, 5.432], [5.002, 10.617, 0.411], [2.911, 7.879, 13.889], [7.674, 6.063, 12.525], [14.046, 0.922, 1.201], [3.102, 0.32, 2.252], [2.758, 6.425, 2.418], [8.845, 8.679, 4.112], [6.5, 9.873, 12.451], [4.407, 4.583, 6.826], [5.478, 10.358, 9.003]]}}, "structure_relaxed_by_dft": {"cubic_cell_side_angstrom": 14.336, "positions_angstrom": {"Ga": [[12.325, 1.946, 6.58], [0.238, 10.44, 13.376], [0.981, 9.951, 3.094], [10.883, 4.957, 11.73], [8.937, 12.324, 4.232], [6.601, 6.188, 3.09], [7.131, 0.543, 10.422], [10.593, 13.98, 9.218], [12.903, 13.568, 12.461], [3.623, 7.881, 4.297], [0.32, 6.912, 5.458], [4.672, 3.829, 0.571], [12.883, 4.365, 8.57], [4.121, 2.281, 11.624], [12.843, 8.737, 8.308], [11.981, 11.652, 1.486], [1.79, 10.139, 6.837], [10.679, 2.914, 3.73], [0.734, 11.549, 10.396], [6.014, 0.211, 13.75], [7.707, 3.413, 12.601], [13.803, 0.443, 8.954], [12.331, 10.739, 5.027], [9.516, 12.222, 12.386], [13.36, 4.228, 3.643], [7.139, 13.733, 7.56]], "Se": [[0.774, 9.535, 8.96], [7.15, 3.919, 3.697], [5.83, 7.413, 4.991], [12.937, 6.611, 7.088], [9.831, 11.912, 10.059], [5.483, 13.629, 9.272], [8.102, 14.259, 12.529], [11.607, 8.75, 3.558], [5.12, 6.179, 1.149], [10.182, 6.377, 13.509], [12.986, 11.314, 11.659], [11.264, 9.364, 1.324], [0.562, 0.224, 13.302], [3.267, 4.029, 13.027], [6.697, 2.477, 0.32], [2.689, 2.686, 9.727], [8.679, 7.155, 2.296], [14.261, 7.786, 3.197], [11.104, 13.24, 14.119], [14.152, 8.114, 13.329], [4.026, 0.091, 12.557], [1.426, 13.576, 9.404], [2.245, 11.203, 12.286], [7.989, 10.725, 2.72], [12.935, 1.854, 4.166], [11.7, 8.38, 10.367], [12.151, 13.921, 7.287], [0.138, 11.504, 1.32], [6.079, 12.919, 1.23], [10.851, 3.471, 7.708], [9.889, 2.787, 11.959], [11.405, 10.212, 7.089], [8.946, 10.215, 13.45], [2.351, 7.781, 6.385], [6.314, 2.831, 10.7], [1.103, 4.708, 4.82], [8.684, 1.039, 8.61], [12.16, 0.822, 10.735], [13.805, 4.735, 1.295], [9.404, 1.521, 5.243], [11.273, 5.143, 4.26], [11.423, 12.608, 3.723], [3.338, 9.912, 3.086], [0.051, 2.557, 7.734], [0.384, 11.275, 5.094]], "Te": [[3.823, 13.521, 4.748], [3.627, 2.209, 7.412], [13.36, 4.934, 11.013], [5.855, 7.752, 8.86], [7.19, 4.123, 6.232], [3.446, 8.643, 11.739], [7.982, 0.338, 3.475], [8.821, 5.743, 9.972], [12.586, 2.815, 0.231], [8.259, 11.641, 6.623], [10.02, 2.568, 1.255], [9.29, 8.417, 9.537], [3.769, 2.964, 2.944], [4.781, 6.149, 10.928], [4.259, 11.007, 6.761], [5.881, 0.921, 5.606], [5.159, 10.684, 0.35], [2.202, 7.649, 14.035], [7.696, 6.123, 12.588], [14.037, 0.659, 1.308], [3.54, 0.289, 2.174], [2.668, 5.803, 2.829], [8.801, 8.833, 4.156], [6.609, 9.829, 12.49], [4.58, 4.76, 6.683], [5.234, 10.451, 9.34]]}}, "run_times": ["melt and quench on a learned NEP in LAMMPS, and an anneal on PET-MAD-S 1.6, 6 runs (97 to 103 atoms): 939 to 1,450 s each on 4 vCPUs (AMD EPYC).", "r²SCAN+rVV10 relaxation in VASP, 6 runs (97 to 103 atoms): 587 to 1,543 s each on 16 vCPUs (AMD EPYC, Intel Xeon).", "r²SCAN response to a field in VASP, with no result, 3 runs: 103 to 113 s each on 16 vCPUs (AMD EPYC).", "r²SCAN+rVV10 elastic constants in VASP, 6 runs (97 to 103 atoms): 698 to 1,770 s each on 16 vCPUs (AMD EPYC, Intel Xeon).", "HSE06 levels in VASP, 4 runs (97 to 103 atoms): 261 to 374 s each on 16 vCPUs (AMD EPYC).", "r²SCAN optical spectrum in VASP, 4 runs (97 to 103 atoms): 494 to 802 s each on 16 vCPUs (AMD EPYC).", "r²SCAN response to a field in VASP (97 atoms): 2,342 s on 16 vCPUs (AMD EPYC).", "r²SCAN+rVV10 force constants in VASP (97 atoms): 839 s on 16 vCPUs (AMD EPYC)."]}